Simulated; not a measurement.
{"formula": "MgNi6Ge6", "space_group": "P6/mmm", "property": "plasma frequency and Fermi velocity", "method": {"name": "r²SCAN", "program": "The DFT code and BoltzTraP2 26.3.1", "known_error": "In our tests on 28 metals, its plasma frequencies missed the measured ones by 13% in the median and were mostly too high, most of all in the magnets Fe and FeSn, at 1.7 and 2.6 times the measured."}, "notes": ["BoltzTraP2 interpolated the bands from 1651 irreducible k-points. The sums over the Fermi surface are at 300 K, without spin–orbit coupling. The plasma frequency is Drude's, unscreened. All electrons are taken to have one mean free path λ, which isn't calculated. Correlations that make electrons heavier are left out."], "structure": {"cell": {"a": 5.042, "c": 7.79}, "sites": [["Mg", "1a", 0, 0, 0], ["Ni", "6i", 0.5, 0, 0.2504], ["Ge", "2c", "1/3", "2/3", 0], ["Ge", "2d", "1/3", "2/3", 0.5], ["Ge", "2e", 0, 0, 0.3397]], "relaxed_in": "r²SCAN", "starting_structure": "a calculated one from the Materials Project"}, "values": {"plasma_frequency_eV": 3.92, "rms_fermi_velocity_1e5_m_per_s": 3.61, "resistivity_times_mean_free_path_1e-16_ohm_m2": 13.2, "lowest_plasma_frequency_eV": 3.08, "highest_plasma_frequency_eV": 5.21, "resistivity_times_mean_free_path_along_best_axis_1e-16_ohm_m2": 7.89, "resistivity_times_mean_free_path_along_worst_axis_1e-16_ohm_m2": 19.8}, "ground_state": {"method": "r²SCAN", "program": "dft", "energy_above_hull_meV_per_atom": 74, "magnetic_order": "none"}, "notes_on_the_results": {"notes": ["The plasma frequency is 3.08 eV in the ab plane and 5.21 along c, with a root mean square of 3.92.", "The resistivity times λ is 19.8 × 10⁻¹⁶ Ω m² in the ab plane and 7.89 along c, with a harmonic mean of 13.2."]}, "run_times": {"this_property": ["r²SCAN single point with band energies (13 atoms, 320 k-points, bands at 48 k-points): 19 s on 4 vCPUs (AMD EPYC).", "r²SCAN single point with band energies, 9 runs (13 atoms, 320 k-points): from 6 s (bands at 105 k-points) to 33 s (bands at 826 k-points) on 16 vCPUs (AMD EPYC), summing to 3.0 min.", "BoltzTraP2, band interpolation and Boltzmann transport, 5 runs (13 atoms, 8 bands): from 6 s (105 irreducible k-points) to 25 s (1,651 irreducible k-points) on 4 vCPUs (Intel Xeon), summing to 59 s.", "Together these used 53 vCPU-minutes."]}}